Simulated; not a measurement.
{"material": "amorphous As₃₆Ge₂₄Te₄₀", "nominal_atomic_percent": {"As": 36.0, "Ge": 24.0, "Te": 40.0}, "how_its_cells_were_made": "A learned potential (a NEP) cooled 6 melts of about 100 atoms (starting temperature 1200 K) at 0.7 K/ps, under 0.3 GPa, and another, PET-MAD, annealed them. VASP, in r²SCAN+rVV10 without spin, then relaxed each glass's atoms and volume at 0 K. The melts were cooled under a load, which was chosen to bring six trial glasses near their measured densities. So fast a quench leaves more disorder than a real glass has, and the composition may really crystallise or unmix.", "cell": "Number 1 of 6. One cell's values scatter about the glass's.", "atoms_in_the_cell": {"As": 36, "Ge": 24, "Te": 40}, "structure": {"method": "A learned potential's quench, last relaxed in r²SCAN+rVV10 by our DFT code.", "cubic_cell_side_angstrom": 14.488, "positions_angstrom": {"As": [[12.01, 10.19, 5.09], [8.86, 9.2, 3.9], [14.09, 12.9, 5.88], [13.96, 0.59, 7.15], [13.1, 11.58, 7.74], [13.26, 4.01, 5.41], [5.67, 8.43, 5.46], [2.16, 4.49, 0.27], [11.48, 0.73, 7.05], [7.61, 13.72, 0.67], [11.18, 9.19, 3.03], [6.27, 12.07, 1.99], [13.79, 5.71, 8.92], [11.18, 5.73, 1.46], [13.21, 14.0, 1.75], [4.55, 7.83, 8.98], [9.14, 5.29, 0.2], [0.06, 8.93, 1.97], [11.74, 3.41, 12.17], [11.03, 3.17, 4.66], [5.28, 10.76, 6.23], [10.84, 11.27, 1.74], [2.54, 8.59, 2.02], [12.67, 11.34, 11.07], [14.15, 6.55, 2.72], [4.02, 5.89, 13.88], [13.74, 13.06, 9.59], [0.54, 10.67, 11.58], [3.73, 9.73, 12.83], [12.64, 3.78, 7.82], [14.09, 1.7, 4.89], [7.92, 2.71, 11.74], [8.49, 8.05, 1.76], [1.7, 10.6, 8.31], [11.78, 0.76, 4.55], [1.62, 12.35, 10.06]], "Ge": [[9.5, 9.8, 0.26], [4.1, 10.18, 8.33], [4.18, 3.02, 8.85], [2.66, 7.91, 14.12], [2.99, 14.47, 0.7], [11.49, 3.42, 2.25], [9.4, 6.74, 12.73], [3.21, 5.48, 11.61], [6.01, 3.0, 4.91], [13.17, 0.99, 14.15], [1.89, 12.2, 6.47], [5.61, 2.37, 12.83], [9.62, 3.24, 13.44], [12.38, 7.28, 10.34], [0.06, 2.5, 8.95], [6.02, 9.17, 13.59], [6.66, 0.91, 2.16], [11.85, 8.12, 6.51], [4.92, 13.92, 8.82], [6.17, 2.63, 7.36], [0.67, 11.95, 13.68], [12.95, 11.9, 0.5], [8.25, 5.92, 6.23], [3.45, 2.52, 1.35]], "Te": [[1.55, 3.57, 12.2], [10.48, 5.36, 10.71], [8.2, 11.81, 3.8], [6.01, 3.21, 1.05], [4.78, 13.94, 3.24], [10.56, 6.32, 5.05], [0.07, 9.77, 4.52], [7.77, 11.07, 13.28], [8.05, 1.43, 4.26], [0.22, 7.83, 13.17], [2.26, 7.51, 10.24], [5.91, 8.37, 1.57], [1.17, 13.69, 2.56], [3.78, 7.02, 6.61], [10.67, 8.62, 8.76], [2.02, 3.71, 7.57], [11.71, 12.98, 12.92], [8.38, 3.92, 7.9], [2.94, 11.27, 0.42], [11.14, 8.64, 13.05], [1.06, 0.01, 13.03], [8.83, 0.29, 11.69], [2.19, 6.04, 3.04], [3.25, 10.96, 4.6], [10.77, 12.74, 7.71], [6.81, 5.36, 4.12], [7.14, 0.28, 7.79], [3.88, 1.07, 10.57], [3.54, 2.59, 4.05], [14.06, 2.86, 1.8], [14.3, 7.3, 6.93], [5.4, 11.69, 10.03], [10.15, 1.58, 0.91], [5.82, 14.15, 13.26], [11.18, 1.42, 10.56], [5.36, 4.81, 10.29], [7.55, 8.22, 7.3], [13.8, 5.48, 0.23], [3.11, 14.4, 6.99], [6.98, 7.4, 11.88]]}}, "density": {"method": "The volume that VASP's r²SCAN+rVV10 gave after the learned potential's quench.", "known_error": "It was about 4% under the measured density in 32 chalcogenide glasses and films.", "g_per_cm3": 5.21}, "thermal_conductivity": {"method": "Calculated by the harmonic theory of Allen and Feldman, in r²SCAN+rVV10 without spin, by our plane-wave PAW DFT code. That relaxed the cell's atoms again at its volume, to 0.003 eV/Å, and found its force constants by perturbation theory, at 300 eV and Γ. They were interpolated to 4×4×4 wavevectors. The long-ranged forces of the Born charges are left out in this cell, where the filled and empty levels at that k-point, which may be a defect's, lie within 0.5 eV, and the levels there are smeared by 0.05 eV. A mode's diffusivity sums its couplings to the others by the heat flux, and we gave that sum's delta function a Gaussian's standard deviation of 0.37 meV, which is four spacings of the lower half of the modes. The modes have Bose–Einstein statistics, and the structure is frozen at every temperature. Anharmonicity, the long free paths of sound waves, any electrons' heat and a film's interfaces are left out.", "known_error": "It usually reads low, and it failed its check on changes. For about 35 chalcogenide glasses and films at room temperature, it gave a median of about 0.75 of the measured value, and 0.6 to 1.15 for eight in ten. Most bulk selenides read about 0.7, as did Ge₂Sb₂Te₅, the best-measured film, while one laboratory's films and two Te-rich glasses mostly read high. It followed the changes among bulk Ge–Ga–Se glasses, but among like tellurides it did worse than assuming none. Other temperatures are unchecked, and many such glasses soften or crystallise below 600 K.", "at_300_k_w_per_m_k": 0.137, "along_x_y_and_z_at_300_k_w_per_m_k": [0.132, 0.143, 0.138], "by_temperature_w_per_m_k": {"100 K": 0.127, "150 K": 0.133, "200 K": 0.136, "250 K": 0.137, "300 K": 0.137, "400 K": 0.138, "500 K": 0.139, "600 K": 0.139}}, "run_times": ["r²SCAN+rVV10 relaxation, perturbation theory and Allen–Feldman sums in our DFT code (100 atoms): 1,367 s on 16 vCPUs (AMD EPYC)."]}